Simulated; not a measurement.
{"formula": "AuBi2As", "space_group": "R-3m", "property": "optical response and colour of a metal", "method": {"name": "r²SCAN+rVV10", "program": "dft", "known_error": "In our tests on 21 metals, its reflectance near 633 nm missed the measured one by 4 percentage points in the median, but by 19 to 28 in copper, TiN and AuAl₂, and in an earlier test by 38 in VN."}, "notes": ["The spectrum is that of independent particles, without local fields or spin–orbit coupling. The free electrons' damping isn't calculated, but taken as 0.1 eV. The transitions between bands are smeared by 0.1 eV, and their lifetimes, which would smooth peaks and dips, are left out.", "A reflectance is a flat surface's at normal incidence, and the colour is that of its mirror reflection in daylight. They and ε are means over polarisations. The film is free-standing and has that mean ε, and the sunlight is AM1.5G. The sphere is far smaller than the wavelength, and a value for a range is a mean over photon energy.", "r²SCAN+rVV10 puts the filled d bands of Au too high, so any transitions from them begin too low, in a true metal by some tenths of an eV.", "The lowest plasmon is taken as the first energy at which ε₁ rises through zero with an ε₂ under 2, or under 5 if that zero is sharp. The strongest peak of energy loss can lie far higher. Over 8 eV ε₁ often grazes zero, so the plasmon can be many eV wide, and another zero could have counted. Its energy hasn't been tested against measurement."], "values": {"unscreened_plasma_energy_of_free_electrons_eV": 9.01, "least_unscreened_plasma_energy_over_polarisations_eV": 8.91, "polarisation_of_plasmon_and_onset": "none, as they are those of the mean ε", "lowest_plasmon_eV": 15.38, "interband_onset_eV": null, "reflectance_percent": {"450 nm": 87, "550 nm": 87, "633 nm": 88, "650 nm": 87}, "permittivity_at_633_nm": {"ε1": -38, "ε2": 18}, "interband_ε2": {"0.5 eV": 94, "0.75 eV": 102, "1 eV": 59, "1.25 eV": 50, "1.5 eV": 35, "2 eV": 16, "3 eV": 4.8, "5 eV": 2.1}, "plasmonic_quality_−ε1/ε2_at_633_nm": 2.1, "colour_CIELAB": {"L*": 95, "a*": 0, "b*": 0, "C*": 0}, "sunlight_absorbed_by_an_opaque_piece_percent": 12, "daylight_through_a_10_nm_film_percent": 15, "width_of_hyperbolic_range_eV": 0.0, "absorption_of_a_small_sphere_in_water_um2_per_um3": {"400 to 700 nm": 4.9, "700 to 1350 nm": 1.2}, "mean_interband_ε2_from_800_to_2500_nm": 68}, "structure": {"cell": {"a": 4.1, "c": 21.117}, "sites": [["Au", "3a", 0, 0, 0], ["Bi", "6c", 0, 0, 0.2518], ["As", "3b", 0, 0, 0.5]], "relaxed_in": "r²SCAN+rVV10", "starting_structure": "a calculated one from the Alexandria database"}, "ground_state": {"method": "r²SCAN+rVV10", "program": "dft", "energy_above_hull_meV_per_atom": 53, "magnetic_order": "none"}, "notes_on_the_results": {"notes": ["The free electrons' plasma energy is 9.01 eV (8.9 across c and 9.2 along c). With the transitions between bands, the lowest plasmon lies at 15.38 eV, where the mean ε₁ rises through zero and ε₂, with the free electrons' part, is 0.66.", "Up to 8 eV, the mean ε₂ of the transitions between bands has a local peak of 3.4 at 6.4 eV. It is already over 1 at 0.3 eV, the lowest energy that is looked at, so no onset is given. A clear window, in which it stays under 1 just above the plasmon, is looked for only where the plasmon lies under 5 eV.", "Between 0.5 and 5 eV, a small sphere of it in water absorbs with its most prominent peak at 4.89 eV, where its cross-section for each volume is 249 μm² per μm³ and ε is −3.4 + 2.0i. The sphere's plasmon needs ε₁ near −3.5 and a small ε₂."]}, "run_times": {"this_property": ["r²SCAN+rVV10 single point with independent-particle optics (4 atoms, 578 k-points, 289-point k-mesh for the optics, 63 bands, k·p interpolation between the k-points): 44 s on 4 vCPUs (AMD EPYC)."]}}